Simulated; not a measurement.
{"formula": "ZnSnSi4O10", "space_group": "P4/ncc", "property": "spin–orbit splittings at the band edges", "method": {"name": "r²SCAN with spin–orbit coupling", "program": "dft", "known_error": "In our tests on 11 semiconductors with no atom heavier than tellurium, r²SCAN's split-off energies were typically 5% under the measured ones (in Carrier and Wei, arXiv:cond-mat/0403409), while its gaps are usually too narrow, and its spin splittings have had only one test against measurement (Sakano et al., arXiv:1205.3005)."}, "notes": ["The bands, and so the gap, were made self-consistent with spin–orbit coupling, with no atom moved.", "The crystal has an inversion, which with time reversal keeps every level twofold, so no band's spins are split.", "Coordinates of k are in the reciprocal axes of the conventional cell.", "The remaining notes are on the crystal's structure and ground state.", "The gap in r²SCAN is typically 20 to 30% too narrow, by our tests."], "values": {"r²SCAN_gap_without_the_coupling_eV": 3.36, "r²SCAN_gap_with_the_coupling_eV": 3.33, "valence_top_at": "Γ", "conduction_bottom_at": "near k = (0.21, 0, 0)", "valence_spin_splitting_meV": 0, "valence_spin_splitting_coefficient_α_eV_Å": 0, "conduction_spin_splitting_meV": 0, "conduction_spin_splitting_coefficient_α_eV_Å": 0}, "structure": {"origin_choice": 2, "cell": {"a": 7.459, "c": 14.778}, "sites": [["Zn", "4b", 0.75, 0.25, 0], ["Sn", "4c", 0.25, 0.25, 0.1181], ["Si", "16g", 0.0133, 0.6109, 0.1468], ["O", "8f", 0.5762, 0.4238, 0.25], ["O", "16g", 0.0121, 0.1768, 0.8681], ["O", "16g", 0.0406, 0.6605, 0.425]], "relaxed_in": "r²SCAN", "starting_structure": "a calculated one from the Materials Project"}, "ground_state": {"method": "r²SCAN", "program": "dft", "energy_above_hull_meV_per_atom": 98, "magnetic_order": "none"}, "notes_on_the_results": {"notes": ["Without the coupling, neither edge is a threefold level that lies clear of the other bands, so no split-off energy is given."]}, "run_times": {"this_property": ["r²SCAN+SOC single point with band energies (64 atoms, 18 k-points, with a search for the band edges over many further k-points): 32 s on 16 vCPUs (AMD EPYC)."]}}